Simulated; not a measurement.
{"formula": "RuOCl2", "space_group": "Immm", "property": "Raman spectrum", "method": {"name": "harmonic modes at Γ, from force constants by displacements in r²SCAN+rVV10", "program": "The DFT code, with our own scripts for the modes and their symmetries", "known_error": "In our tests on 11 magnets with a gap, ten of them with a U, half of 62 measured Raman lines were met within 1.2%, and nine in ten within 3.8%."}, "notes": ["The magnetic order has less symmetry than the atoms, and the modes are averaged over its domains, so any splitting that it causes is left out.", "Scattering by magnons is left out.", "The remaining notes are on the crystal's structure and ground state.", "Without a U, the gap in r²SCAN+rVV10 of a compound with moments on an open d shell can be several times too narrow.", "r²SCAN+rVV10 can choose the wrong magnetic order, or give one to a crystal that really has none."], "caution": "The crystal's structure or ground state is in some doubt; see the notes after the results.", "structure": {"cell": {"a": 3.533, "b": 3.662, "c": 11.233}, "sites": [["Ru", "2a", 0, 0, 0], ["O", "2d", 0.5, 0, 0.5], ["Cl", "4j", 0.5, 0, 0.1432]], "relaxed_in": "r²SCAN+rVV10", "starting_structure": "a calculated one from the Materials Project"}, "values": {"lines_allowed_by_symmetry": 3, "strongest_line_cm-1": null, "strongest_line_percent_of_area": null, "strongest_line_efficiency_1e-9_per_cm_per_sr": null, "total_efficiency_1e-9_per_cm_per_sr": null, "lines": [{"frequency_cm-1": 146, "symmetry": "B3g", "kinetic_energy_and_motion": "Cl 100%"}, {"frequency_cm-1": 281, "symmetry": "B2g", "kinetic_energy_and_motion": "Cl 100%"}, {"frequency_cm-1": 304, "symmetry": "Ag", "kinetic_energy_and_motion": "Cl 100%"}], "optical_modes_by_where_symmetry_allows_them": {"Raman": "Ag + B2g + B3g", "infrared": "2B1u + 2B2u + 2B3u"}}, "ground_state": {"method": "r²SCAN+rVV10", "program": "dft", "energy_above_hull_meV_per_atom": 0, "magnetic_order": "antiferromagnetic"}, "notes_on_the_results": {"notes": ["The lines' areas aren't calculated. The DFT code gives a magnet's only in a GGA, and in PBEsol without a U this one has no gap, or almost none.", "A separate calculation of its harmonic spectrum, by frozen waves, found no imaginary mode at its own wavevectors.", "The remaining notes are on the crystal's structure and ground state.", "The ground state leaves out spin–orbit coupling, which is strong on Ru, and can change or remove the moments, and with them the order and any gap."]}, "run_times": {"this_property": ["r²SCAN+rVV10 finite-difference Γ-point phonons with their ground state (8 atoms, 144 k-points, spin-polarised): 52 s on 16 vCPUs (AMD EPYC).", "PBEsol single point (8 atoms, 80 k-points, spin-polarised): 8 s on 4 vCPUs (Intel Xeon).", "Together these used 14 vCPU-minutes."]}}